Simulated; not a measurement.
{"formula": "BaRuIrO6", "space_group": "P312", "property": "Mössbauer parameters", "of": {"nucleus": "99Ru"}, "method": {"name": "r²SCAN", "program": "dft", "known_error": "In our tests its isomer shifts missed 11 measured ones by 0.06 mm/s on average, of a range of 1.9."}, "notes": ["The parameters are for atoms at rest. Velocities are for the γ ray of 89.4 keV. The coupling is eQVzz, for the excited level's tabulated quadrupole moment Q of +231 mb (Stone, IAEA, INDC(NDS)-0833, 2021).", "The hyperfine field rests on the calculated magnetic order, leaves out its orbital and dipolar parts, which can be as large, and isn't given as a value. In our tests on two oxides, with parallel spins, it was 0.9 and 2.9 times the measured one.", "The isomer shift is against Ru metal, from the density at the nucleus by a straight line that is fitted to the measured shifts of 11 sites. Four of those are complex ions, which we calculated in salts of our own choice. We haven't compared this nucleus's calculated couplings with measured ones.", "Spin–orbit coupling is left out, which can move the gradients at and beside Ir. In our tests it moved some heavy elements' by next to nothing, and Bi's in Bi₂Se₃ by over half.", "The gradients are those of the magnetic state, whose order, uneven filling of the orbitals or slight distortion can give a site a gradient or an asymmetry that the structure's symmetry forbids.", "The gradient at Ru depends on how its open d shell is filled, which spin–orbit coupling, left out here, can change. In our tests on four salts of Fe with nearly degenerate d orbitals, the splittings were mostly 1.6 to 3 times too large.", "The remaining notes are on the crystal's structure and ground state.", "The ground state's two gaps alone don't show whether spin–orbit coupling has inverted the bands.", "With spin–orbit coupling a gap in r²SCAN is usually too narrow, unless the bands are inverted, so it needn't be nearer the real one than the gap without.", "The magnetic orders were compared without spin–orbit coupling, which is strong on Ru and Ir, and can change which is lowest.", "r²SCAN can choose the wrong magnetic order, or give one to a crystal that really has none."], "caution": "The crystal's structure or ground state is in some doubt; see the notes after the results.", "structure": {"cell": {"a": 5.289, "c": 5.586}, "sites": [["Ba", "1a", 0, 0, 0], ["Ru", "1d", "1/3", "2/3", 0.5], ["Ir", "1f", "2/3", "1/3", 0.5], ["O", "6l", 0.0018, 0.3897, 0.6896]], "relaxed_in": "r²SCAN", "starting_structure": "a calculated one from the Alexandria database"}, "values": {"sites": {"Ru": {"isomer_shift_mm_per_s": 0.05, "quadrupole_coupling_mm_per_s": 0.32, "Vzz_1e21_V_per_m2": 4.19, "asymmetry": 0, "Vzz_axis": "along c", "contact_hyperfine_field_T": null}}}, "ground_state": {"method": "r²SCAN", "program": "dft", "energy_above_hull_meV_per_atom": 14, "magnetic_order": "antiferromagnetic"}, "notes_on_the_results": {"notes": ["At Ru the calculation gives a contact hyperfine field of size 36.4 T.", "By Löwdin's projections, Ru's d orbitals hold 6.01 electrons, and dxy + dx²−y² − (dxz + dyz)/2 − dz² is +0.05, with z along the axis of Vzz. These counts move charge from anions to cations, so they compare only between sites with like neighbours, and to about 0.03 electron. A positive imbalance makes Vzz more positive, but uneven p orbitals, which aren't counted, often outweigh it.", "The remaining notes are on the crystal's structure and ground state.", "Without a U, the gap in r²SCAN of a compound with moments on an open d shell can be several times too narrow."]}, "run_times": {"this_property": ["r²SCAN single point with electric field gradients (18 atoms, 196 k-points, spin-polarised): 23 s on 16 vCPUs (AMD EPYC).", "r²SCAN single point (18 atoms, 196 k-points, spin-polarised): 23 s on 16 vCPUs (AMD EPYC).", "Together these used 12 vCPU-minutes."]}}